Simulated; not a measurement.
{"material": "amorphous SiO₂/largely crystalline HfO₂ with an oxide layer of 75% Ge and 25% Mg", "family": "dipole layers between amorphous silica and largely crystalline hafnia", "design": {"dopant": "Mg", "codopant": "Ge", "share": 75}, "added_cations_1e14_per_cm2": {"Ge": 5.44, "Mg": 1.81}, "method": "Learned potentials made this structure. NEP89 quenched the two films, and PET-MAD relaxed them, and then, with every mass set to 25 u, melted the middle of the stack at 5000 K, held it at 3200 K for 4.5 ps, cooled it to 1400 K in 9 ps and then to 100 K, and relaxed it. r²SCAN at 500 eV (PAW, Γ point, dipole correction) then relaxed it for up to 12 steps, towards 0.12 eV/Å. Atoms tagged 0 stayed where the potentials put them, and those tagged 2 moved as one body. The undoped stacks' and crystalline oxides' values were calculated beforehand in the DFT code, with the same PAW files. A threshold shift is the vacuum step of a blank, which is the same stack with a layer of HfO₂, less this stack's.", "check_against_measurements": "This method missed its check: for six elements, differences between mean shifts were 0.32 V off, where 0.25 was allowed and predicting no change gives 0.44. That supports a large change's direction, and not its size. The other quantities are unchecked. No measured shift was compared for Ge.", "limits": "There is no silicon channel, gate metal or fixed charge, and the layer was put at the interface by hand. The potentials have no explicit long-range electrostatics. PET-MAD's energies favour large dipoles more than r²SCAN's do, so it probably exaggerates differences between layers. The slab's free faces can set its gap. The melt's height is fixed by an assumed volume for each oxide, which the added thickness mostly repeats.", "note": "This is one small glass. Its step scatters from glass to glass by 0.6 to 1.2 V, depending on the layer, so only the mean of many is a prediction. A state's shares are as the DFT code divides it among the atoms, and another division would give other shares.", "zero_of_the_shifts": "The blank only adds HfO₂ to HfO₂, which should shift nothing, yet its vacuum step lies 0.26 ± 0.05 V from that of the stack with no layer, for an unknown cause. So the zero of these shifts is unsure by about that much, and those from the blank were mostly more negative than the measured ones. This layer's mean shift is negative from the blank and positive from the stack with no layer, so the calculation doesn't show which way it moves a threshold.", "threshold_shift_of_all_cells_V": {"mean": -0.193, "standard_error": 0.07, "cells": 127, "mean_from_the_stack_with_no_layer": 0.063}, "r2SCAN": {"vacuum_step_hafnia_less_silica_eV": -1.501, "slab_gap_eV": 3.275, "highest_filled_state_shares": {"O": 0.95, "Si": 0.01, "Hf": 0.03, "Ge": 0.01, "Mg": 0.01}, "lowest_empty_state_shares": {"O": 0.41, "Si": 0.0, "Hf": 0.58, "Ge": 0.01, "Mg": 0.0}, "threshold_shift_V": -0.019, "largest_force_left_eV_per_angstrom": 0.063, "dopants": {"Ge": {"effective_coordination_number": 4.47, "oxygen_bond_angstrom": 1.812, "share_of_its_oxygens_on_Si": 0.19, "share_of_its_oxygens_on_Hf": 0.71}, "Mg": {"effective_coordination_number": 4.6, "oxygen_bond_angstrom": 2.077, "share_of_its_oxygens_on_Si": 0.4, "share_of_its_oxygens_on_Hf": 0.7}}, "Si_O_Si_bridges": 42, "oxygens_on_one_Si": 11, "O_O_bonds": 0}, "structure_from_the_learned_potentials": {"cell_angstrom": [10.5, 10.5, 29.0], "elements": "O Si O Si O O O Si O O Si Si O O Si Si O Si O Si O O O O O O Si O O Si Si O Si O O O O O O O O O Si O Si Si Si Si O O O O O O O O Si Si O O O O Si Si O O Si O O O O Si O O Hf O Hf O O O O O O O Hf Hf O Hf O O O O O O O O O O O Hf O Hf O O O Hf Hf O Hf O Hf O O O O Hf O O O O O Hf Hf Hf O Hf O Hf O O O O O Hf Hf O Hf Hf Hf O Hf O Hf O O O Ge Ge O O Ge O Ge O O Ge Mg O O Ge O O O O O Mg", "tags": "1001101011100111000101100011100111001000000110010111100010001011001111101211211111111112221221112222222121112221222121212221111122212112222111221111111111111111111111", "positions_angstrom": [[5.489, 2.398, 12.469], [8.084, 5.656, 6.625], [2.458, 1.23, 7.821], [1.703, 2.447, 17.979], [4.084, 6.096, 9.956], [4.621, 7.228, 5.53], [2.44, 2.963, 9.9], [8.967, 0.831, 7.209], [8.596, 1.288, 18.142], [5.321, 9.306, 13.122], [2.455, 1.748, 11.01], [7.81, 8.662, 6.826], [7.625, 8.585, 8.459], [8.215, 6.931, 10.499], [3.114, 6.346, 11.244], [6.619, 9.225, 9.619], [8.011, 5.58, 8.253], [2.859, 3.557, 5.792], [8.404, 7.239, 6.298], [7.951, 6.919, 12.115], [5.014, 1.647, 7.268], [0.696, 1.411, 14.555], [0.246, 3.917, 12.317], [6.356, 9.006, 6.194], [0.539, 3.223, 7.989], [4.599, 8.04, 7.993], [5.224, 1.801, 11.06], [9.151, 4.529, 10.384], [0.859, 6.314, 13.062], [5.016, 5.669, 5.944], [3.93, 6.607, 8.42], [5.672, 8.356, 10.595], [1.225, 7.386, 9.226], [3.833, 7.382, 12.244], [9.648, 1.973, 6.26], [4.716, 5.544, 7.522], [9.841, 9.748, 10.87], [10.43, 6.488, 8.977], [6.643, 5.344, 5.86], [5.637, 10.237, 8.783], [2.336, 6.854, 8.177], [2.965, 3.714, 7.403], [6.07, 1.26, 8.415], [8.221, 3.114, 12.532], [5.315, 7.993, 12.155], [10.417, 3.417, 6.471], [4.815, 8.59, 6.464], [8.574, 9.852, 11.825], [9.85, 0.458, 8.504], [1.298, 0.764, 10.459], [8.69, 0.478, 13.026], [3.072, 2.207, 18.937], [2.812, 4.952, 12.046], [3.967, 4.629, 5.197], [7.546, 1.38, 7.767], [0.984, 8.976, 9.069], [1.398, 4.816, 12.98], [3.644, 0.997, 6.679], [3.87, 9.921, 6.249], [9.304, 4.615, 6.24], [3.929, 0.961, 10.717], [1.226, 3.705, 5.488], [8.989, 5.878, 9.516], [9.167, 4.237, 12.015], [8.76, 9.914, 6.421], [3.258, 1.998, 5.432], [0.259, 10.284, 9.677], [6.382, 6.834, 12.537], [6.05, 2.196, 9.767], [8.369, 8.429, 12.564], [6.404, 0.243, 15.138], [2.073, 2.758, 8.356], [1.959, 4.227, 14.367], [3.264, 9.08, 21.981], [7.093, 4.742, 19.938], [6.058, 1.457, 17.504], [1.512, 7.966, 22.267], [9.086, 10.387, 15.744], [7.168, 3.815, 18.055], [5.343, 2.912, 20.071], [10.092, 6.825, 17.661], [5.438, 0.059, 19.742], [7.466, 9.403, 17.58], [3.223, 10.079, 15.144], [3.429, 6.776, 19.576], [3.302, 0.243, 19.682], [8.233, 2.876, 20.214], [10.263, 0.053, 23.37], [8.511, 4.151, 23.796], [5.01, 4.15, 23.803], [3.305, 6.628, 17.581], [8.514, 1.345, 23.745], [1.514, 9.405, 23.793], [2.818, 4.823, 19.525], [8.291, 7.795, 20.163], [1.555, 7.459, 20.122], [10.262, 9.081, 21.98], [8.511, 9.403, 23.795], [5.012, 6.594, 23.746], [3.264, 5.3, 23.372], [10.259, 1.304, 21.785], [3.264, 0.05, 23.372], [1.509, 6.595, 23.738], [8.94, 5.274, 19.524], [1.508, 1.346, 23.742], [10.037, 0.461, 19.622], [10.105, 7.041, 19.559], [1.742, 3.784, 17.122], [6.762, 0.051, 23.372], [3.265, 3.831, 21.981], [8.51, 2.715, 22.27], [5.788, 3.188, 14.903], [6.758, 3.832, 21.982], [3.264, 1.304, 21.79], [5.013, 9.402, 23.799], [9.537, 8.582, 16.888], [6.757, 6.554, 21.79], [7.84, 2.296, 15.88], [6.76, 9.082, 21.98], [8.081, 10.458, 20.159], [10.262, 6.553, 21.785], [8.511, 7.966, 22.269], [6.761, 5.3, 23.374], [3.991, 3.432, 13.786], [0.912, 8.976, 16.199], [2.902, 5.15, 16.094], [4.8, 8.353, 15.928], [0.541, 7.693, 14.399], [1.515, 4.153, 23.795], [3.263, 6.554, 21.788], [5.016, 1.345, 23.748], [10.112, 9.161, 18.817], [8.513, 6.592, 23.739], [2.88, 8.424, 16.635], [6.788, 8.991, 19.516], [10.263, 3.829, 21.98], [5.012, 7.964, 22.271], [1.514, 2.715, 22.268], [10.263, 5.301, 23.369], [1.449, 0.159, 20.145], [6.877, 1.516, 19.458], [4.593, 3.886, 17.279], [5.011, 2.714, 22.272], [6.761, 1.306, 21.788], [3.217, 9.19, 18.474], [3.458, 2.212, 15.205], [2.208, 1.059, 15.38], [6.205, 3.08, 16.618], [0.35, 2.366, 18.896], [1.781, 7.071, 10.704], [5.082, 9.652, 14.846], [0.418, 9.437, 13.482], [9.992, 0.187, 14.233], [7.362, 10.204, 10.755], [1.761, 1.058, 17.094], [7.588, 0.63, 16.606], [7.224, 2.248, 13.886], [2.656, 2.295, 12.475], [9.306, 7.566, 15.197], [4.206, 3.898, 19.028], [5.265, 5.422, 19.471], [4.266, 5.132, 14.745], [5.093, 7.939, 20.147], [8.745, 5.681, 12.726], [2.127, 6.896, 15.411], [9.172, 3.367, 18.426]]}, "structure_after_r2SCAN": {"cell_angstrom": [10.5, 10.5, 29.0], "elements": "O Si O Si O O O Si O O Si Si O O Si Si O Si O Si O O O O O O Si O O Si Si O Si O O O O O O O O O Si O Si Si Si Si O O O O O O O O Si Si O O O O Si Si O O Si O O O O Si O O Hf O Hf O O O O O O O Hf Hf O Hf O O O O O O O O O O O Hf O Hf O O O Hf Hf O Hf O Hf O O O O Hf O O O O O Hf Hf Hf O Hf O Hf O O O O O Hf Hf O Hf Hf Hf O Hf O Hf O O O Ge Ge O O Ge O Ge O O Ge Mg O O Ge O O O O O Mg", "tags": "1001101011100111000101100011100111001000000110010111100010001011001111101211211111111112221221112222222121112221222121212221111122212112222111221111111111111111111111", "positions_angstrom": [[5.533, 2.091, 12.496], [8.084, 5.656, 6.625], [2.458, 1.23, 7.821], [1.813, 2.316, 17.924], [4.076, 6.072, 9.942], [4.621, 7.228, 5.53], [2.447, 2.906, 9.899], [8.967, 0.831, 7.209], [8.748, 1.15, 18.042], [5.35, 9.237, 13.049], [2.465, 1.67, 10.982], [7.81, 8.662, 6.826], [7.625, 8.585, 8.459], [8.225, 6.889, 10.495], [3.095, 6.293, 11.226], [6.594, 9.195, 9.607], [8.011, 5.58, 8.253], [2.859, 3.557, 5.792], [8.404, 7.239, 6.298], [7.965, 6.846, 12.107], [5.014, 1.647, 7.268], [0.786, 1.288, 14.484], [0.243, 3.774, 12.296], [6.356, 9.006, 6.194], [0.539, 3.223, 7.989], [4.599, 8.04, 7.993], [5.237, 1.588, 11.059], [9.214, 4.492, 10.336], [0.862, 6.157, 13.018], [5.016, 5.669, 5.944], [3.93, 6.607, 8.42], [5.651, 8.283, 10.545], [1.226, 7.388, 9.226], [3.842, 7.292, 12.248], [9.648, 1.973, 6.26], [4.716, 5.544, 7.522], [9.775, 9.677, 10.815], [10.43, 6.488, 8.977], [6.643, 5.344, 5.86], [5.637, 10.237, 8.783], [2.336, 6.854, 8.177], [2.965, 3.714, 7.403], [6.07, 1.26, 8.415], [8.191, 3.027, 12.392], [5.319, 7.908, 12.11], [10.417, 3.417, 6.471], [4.815, 8.59, 6.464], [8.549, 9.782, 11.816], [9.85, 0.458, 8.504], [1.246, 0.734, 10.492], [8.737, 0.412, 13.004], [3.204, 2.055, 18.84], [2.795, 4.866, 11.954], [3.967, 4.629, 5.197], [7.546, 1.38, 7.767], [0.984, 8.976, 9.069], [1.426, 4.665, 12.927], [3.644, 0.997, 6.679], [3.87, 9.921, 6.249], [9.304, 4.615, 6.24], [3.901, 0.834, 10.664], [1.226, 3.705, 5.488], [9.006, 5.856, 9.507], [9.179, 4.148, 11.953], [8.76, 9.914, 6.421], [3.258, 1.998, 5.432], [0.231, 10.262, 9.677], [6.39, 6.758, 12.494], [6.019, 2.145, 9.791], [8.366, 8.363, 12.565], [6.514, 0.096, 15.073], [2.073, 2.758, 8.356], [2.025, 4.093, 14.306], [3.412, 8.918, 21.881], [7.233, 4.594, 19.836], [6.192, 1.324, 17.426], [1.659, 7.804, 22.167], [9.192, 10.237, 15.664], [7.315, 3.7, 17.941], [5.491, 2.76, 19.977], [10.212, 6.677, 17.572], [5.581, -0.095, 19.664], [7.588, 9.272, 17.51], [3.318, 9.968, 15.077], [3.577, 6.608, 19.48], [3.446, 0.094, 19.582], [8.368, 2.733, 20.114], [10.41, -0.109, 23.27], [8.659, 3.989, 23.696], [5.158, 3.988, 23.703], [3.419, 6.483, 17.489], [8.661, 1.183, 23.645], [1.662, 9.243, 23.693], [2.961, 4.659, 19.437], [8.434, 7.651, 20.07], [1.706, 7.303, 20.029], [10.409, 8.918, 21.88], [8.658, 9.24, 23.696], [5.159, 6.431, 23.646], [3.411, 5.138, 23.272], [10.407, 1.141, 21.685], [3.412, -0.112, 23.272], [1.657, 6.432, 23.638], [9.074, 5.14, 19.447], [1.656, 1.184, 23.642], [10.184, 0.315, 19.541], [10.252, 6.91, 19.461], [1.818, 3.654, 17.072], [6.91, -0.111, 23.272], [3.412, 3.669, 21.881], [8.658, 2.553, 22.17], [5.892, 3.046, 14.83], [6.906, 3.67, 21.882], [3.411, 1.142, 21.69], [5.16, 9.239, 23.699], [9.649, 8.444, 16.807], [6.904, 6.392, 21.69], [7.96, 2.149, 15.781], [6.907, 8.92, 21.88], [8.231, 10.31, 20.066], [10.409, 6.391, 21.685], [8.658, 7.804, 22.169], [6.908, 5.138, 23.274], [4.093, 3.265, 13.747], [1.021, 8.854, 16.101], [2.984, 5.011, 16.014], [4.906, 8.212, 15.828], [0.65, 7.585, 14.312], [1.662, 3.99, 23.695], [3.411, 6.392, 21.688], [5.163, 1.182, 23.648], [10.25, 9.011, 18.732], [8.661, 6.43, 23.64], [2.995, 8.272, 16.541], [6.925, 8.835, 19.438], [10.411, 3.667, 21.88], [5.16, 7.802, 22.171], [1.661, 2.553, 22.168], [10.411, 5.138, 23.269], [1.598, -0.008, 20.063], [7.025, 1.357, 19.369], [4.718, 3.73, 17.188], [5.159, 2.551, 22.172], [6.908, 1.144, 21.688], [3.35, 9.059, 18.364], [3.521, 2.098, 15.189], [2.282, 0.929, 15.332], [6.342, 2.949, 16.532], [0.486, 2.233, 18.875], [1.785, 7.074, 10.705], [5.165, 9.546, 14.782], [0.473, 9.325, 13.374], [10.079, 0.073, 14.157], [7.298, 10.154, 10.793], [1.807, 0.928, 17.036], [7.707, 0.496, 16.526], [7.316, 2.09, 13.795], [2.72, 2.214, 12.44], [9.432, 7.428, 15.123], [4.352, 3.74, 18.928], [5.398, 5.268, 19.374], [4.336, 4.984, 14.66], [5.23, 7.781, 20.05], [8.748, 5.583, 12.682], [2.23, 6.763, 15.325], [9.316, 3.227, 18.311]]}, "run_times": ["melt and quench of 2 cells with the learned potential PET-MAD, 64 runs (166 atoms): 1,960 to 6,501 s each on 4 vCPUs (AMD EPYC, Intel Xeon).", "r²SCAN relaxation, 128 runs (166 atoms): 92 to 930 s each on 16 vCPUs (AMD EPYC, Intel Xeon).", "HSE06 single point, 4 runs (166 atoms): 463 to 975 s each on 16 vCPUs (AMD EPYC, Intel Xeon)."]}